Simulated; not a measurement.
{"formula": "ZrCu5", "space_group": "F-43m", "property": "Raman spectrum", "method": {"name": "harmonic modes at Γ, from force constants by perturbation theory in r²SCAN", "program": "The DFT code, with our own scripts for the modes and their symmetries", "known_error": "In our tests on 8 metals, half of 23 measured Raman lines were met within 2.1%, but three were 13 to 15% off."}, "notes": ["The lines' areas aren't calculated.", "The k-points can move a metal's low modes far: in our tests a denser mesh raised one by half in one metal, and made a large imaginary one real in another."], "caution": "Some of these results are doubtful; see the notes after them.", "values": {"lines_allowed_by_symmetry": 5, "strongest_line_cm-1": null, "strongest_line_percent_of_area": null, "strongest_line_efficiency_1e-9_per_cm_per_sr": null, "total_efficiency_1e-9_per_cm_per_sr": null, "lines": [{"frequency_cm-1": 121, "symmetry": "T2", "kinetic_energy_and_motion": "Cu 99%"}, {"frequency_cm-1": 155, "symmetry": "T2", "kinetic_energy_and_motion": "Zr 73%, Cu 27%"}, {"frequency_cm-1": 200, "symmetry": "E", "kinetic_energy_and_motion": "Cu 100%"}, {"frequency_cm-1": 260, "symmetry": "T2", "kinetic_energy_and_motion": "Cu 96%"}, {"frequency_cm-1": 355, "symmetry": "A1", "kinetic_energy_and_motion": "Cu 100%"}], "optical_modes_by_where_symmetry_allows_them": {"Raman": "A1 + E", "Raman and infrared": "3T2", "neither Raman nor infrared": "T1"}}, "structure": {"cell": {"a": 6.824}, "sites": [["Zr", "4a", 0, 0, 0], ["Cu", "4c", 0.25, 0.25, 0.25], ["Cu", "16e", 0.6241, 0.6241, 0.6241]], "relaxed_in": "r²SCAN", "starting_structure": "a calculated one from the Materials Project"}, "ground_state": {"method": "r²SCAN", "program": "dft", "energy_above_hull_meV_per_atom": 1, "magnetic_order": "none"}, "notes_on_the_results": {"notes": ["In r²SCAN the crystal has no gap, so any laser would be in resonance.", "A separate calculation of its harmonic spectrum, by frozen waves, found no imaginary mode at its own wavevectors."]}, "run_times": {"this_property": ["r²SCAN DFPT Γ-point phonons with their ground state (6 atoms, 10×10×10 k-mesh): 3.9 min on 16 vCPUs (AMD EPYC)."]}}